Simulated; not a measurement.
{"material": "amorphous Al₅₆Hf₂₃La₁₆Sr₅ oxide", "family": "amorphous high-κ oxides", "design": {"base": "Al", "second": "La", "second_percent": 16, "third": "Sr", "third_percent": 5, "fourth": "Hf", "fourth_percent": 23, "nitrogen": 0}, "nominal_atomic_percent": {"Al": 21.62, "Hf": 8.88, "La": 6.18, "O": 61.39, "Sr": 1.93}, "method": "One cell of this glass, which learned potentials quenched from the melt and DFT then relaxed. One cell's values scatter about the glass's. Springs kept the hot anions from pairing. So fast a quench leaves more disorder than a real glass has, and the composition may really crystallise or unmix. VASP then calculated the cells in r²SCAN+rVV10 at one k-point, without spin. A cell counts as relaxed if no force is over 0.15 eV/Å. A learned potential proposes how the ions follow a strain or a field, and directions in which it slides are pinned. That can leave one cell's modulus a fifth too high. The moduli are Voigt's averages, an upper bound. Neighbours are counted within 1.32 times the cation's usual distance to its three nearest anions, and their means are over the cations. The mean bond length averages each kind of bond's median. The formation energy is from the elements' crystals and molecules, whose runs had their own cutoff and k-meshes, with no correction. The electrons' responses are plain r²SCAN's. The spectrum is of independent electrons on a finer mesh, with the empty bands raised by HSE06's shift. Tauc's line is fitted where α is 30,000 to 200,000 per cm, and no gap is given where it ends well below the cells' lowest transitions. The index is at 633 nm, from ε∞ in a finite field, with that spectrum's dispersion.", "check_against_measurements": {"summary": "Against measurements on dense films and bulk glasses of oxides and oxynitrides, this method's mean error, and its root-mean-square error in a change, were: density 1% low and 5% (45 cases); Young's modulus 18% low and 21% (29 cases); index 1% high and 3% (34 cases); dielectric constant κ 3% low and 37% (76 cases); Tauc gap 13% low and 23% (31 cases, and 1 with no value). Over amorphous materials of all sorts, they were 1% high and 2% for 50 bond lengths, and 1% high and 13% for 53 coordination numbers. No formation energy or thermal conductivity was compared.", "properties": {"density": {"bar": "met", "least_change_taken_as_resolved": "12%"}, "Young's modulus": {"bar": "missed, with an error in a change of 21% (23% among films), against a bar of 11% and 64% for predicting no change", "least_change_taken_as_resolved": "26%"}, "refractive index": {"bar": "missed, with an error in a change of 4.1% among films, against a bar of 3.5% and 19% for predicting no change", "least_change_taken_as_resolved": "7%"}, "dielectric constant κ": {"bar": "missed, with an error in a change of 37% (45% among films), against a bar of 15% and 90% for predicting no change", "least_change_taken_as_resolved": "57%"}, "Tauc gap": {"bar": "missed, with an error in a change of 23%, against a bar of 9% and 39% for predicting no change", "least_change_taken_as_resolved": "26%"}, "mean bond length": {"bar": "missed, with an error in a change of 2.7% among films, against a bar of 2% and 22% for predicting no change", "least_change_taken_as_resolved": "4%"}, "mean coordination number": {"bar": "missed, with an error in a change of 13% (15% among films), against a bar of 10% and 69% for predicting no change", "least_change_taken_as_resolved": "17%"}}}, "atoms_in_the_cell": {"Al": 21, "Hf": 9, "La": 7, "O": 62, "Sr": 2}, "density_g_per_cm3": 5.424, "youngs_modulus_gpa": 112.944, "mean_coordination": 5.41, "mean_bond_length_angstrom": 2.094, "formation_energy_ev_per_atom": -3.453, "static_dielectric_constant": 14.401, "refractive_index": 1.845, "tauc_gap_ev": 5.646, "bulk_modulus_gpa": 94.459, "shear_modulus_gpa": 43.416, "electronic_dielectric_constant": 3.331, "hse06_gap_between_levels_at_gamma_ev": 5.288, "failures": [], "structure_from_the_learned_potential": {"cubic_cell_side_angstrom": 10.983, "positions_angstrom": {"Al": [[2.051, 1.364, 2.852], [7.453, 8.616, 2.824], [7.834, 10.102, 10.836], [10.583, 4.633, 9.548], [10.596, 7.302, 10.929], [2.585, 4.767, 9.493], [1.554, 7.702, 8.799], [3.013, 10.493, 4.893], [9.421, 2.321, 7.022], [10.077, 6.676, 3.049], [4.81, 2.029, 4.438], [5.672, 9.519, 5.84], [10.582, 2.513, 4.688], [8.505, 5.061, 7.142], [9.093, 1.417, 1.606], [6.451, 6.229, 5.854], [6.603, 3.003, 0.518], [4.976, 0.829, 10.447], [9.384, 8.182, 5.337], [8.695, 2.033, 9.804], [1.506, 7.88, 5.445]], "Hf": [[1.815, 6.344, 1.506], [3.332, 10.676, 8.231], [2.207, 9.476, 0.342], [3.805, 4.885, 4.929], [8.337, 7.476, 8.811], [7.885, 0.268, 4.787], [3.992, 3.886, 1.581], [4.272, 7.538, 3.456], [10.118, 4.131, 1.596]], "La": [[7.387, 4.078, 3.615], [10.482, 9.98, 8.122], [10.846, 9.942, 3.113], [5.721, 3.155, 7.844], [1.19, 1.553, 10.652], [2.125, 2.652, 7.009], [4.788, 7.299, 8.145]], "O": [[6.433, 1.613, 3.925], [6.271, 7.917, 6.101], [1.535, 7.536, 10.864], [9.654, 3.404, 10.408], [2.12, 4.13, 5.308], [0.813, 1.417, 4.075], [8.795, 5.556, 2.232], [8.018, 5.398, 5.451], [2.797, 8.968, 9.302], [10.825, 7.723, 1.75], [0.542, 10.241, 10.71], [2.976, 6.92, 5.016], [5.078, 2.102, 0.752], [0.424, 5.391, 2.654], [5.819, 8.08, 2.306], [8.954, 0.371, 2.935], [6.858, 9.738, 3.975], [2.541, 6.266, 8.637], [10.887, 3.032, 6.388], [8.924, 6.835, 10.599], [7.152, 6.008, 7.756], [9.114, 1.706, 5.421], [9.135, 8.002, 7.015], [9.531, 1.324, 8.434], [2.877, 5.033, 0.262], [4.373, 9.401, 4.483], [6.557, 0.011, 6.224], [1.311, 8.33, 7.121], [2.955, 0.401, 6.364], [1.81, 10.835, 1.965], [9.732, 3.51, 3.549], [4.991, 5.358, 6.54], [9.768, 5.457, 8.261], [4.451, 2.842, 5.914], [8.027, 2.849, 1.558], [5.904, 4.502, 1.078], [8.683, 7.727, 3.717], [1.123, 3.79, 9.19], [3.785, 3.719, 8.845], [5.634, 6.066, 4.17], [10.788, 7.913, 9.237], [1.517, 0.667, 8.509], [3.376, 0.08, 10.72], [7.024, 2.585, 9.876], [8.106, 3.379, 7.362], [3.414, 5.624, 2.707], [2.453, 2.599, 1.688], [8.764, 0.699, 0.03], [8.52, 9.487, 9.336], [9.531, 9.937, 5.201], [2.888, 8.112, 2.002], [6.447, 7.697, 9.593], [4.499, 9.392, 7.217], [4.73, 1.06, 8.73], [4.632, 3.518, 3.479], [8.087, 9.126, 1.295], [0.095, 5.463, 0.117], [1.65, 9.46, 4.602], [3.561, 0.906, 3.788], [6.189, 10.707, 10.979], [10.696, 2.132, 1.469], [10.906, 7.403, 4.642]], "Sr": [[5.342, 10.717, 2.312], [6.882, 6.651, 0.672]]}}, "structure_relaxed_by_dft": {"cubic_cell_side_angstrom": 10.97, "positions_angstrom": {"Al": [[2.05, 1.368, 2.831], [7.452, 8.625, 2.834], [7.817, 10.09, 10.817], [10.575, 4.619, 9.545], [10.57, 7.299, 10.92], [2.581, 4.764, 9.492], [1.538, 7.699, 8.805], [3.019, 10.493, 4.888], [9.431, 2.324, 7.019], [10.076, 6.659, 3.057], [4.805, 2.037, 4.421], [5.7, 9.514, 5.818], [10.607, 2.538, 4.688], [8.506, 5.059, 7.119], [9.078, 1.4, 1.618], [6.434, 6.216, 5.852], [6.589, 2.998, 0.517], [4.96, 0.837, 10.418], [9.373, 8.158, 5.335], [8.688, 2.021, 9.799], [1.506, 7.874, 5.452]], "Hf": [[1.806, 6.344, 1.5], [3.325, 10.657, 8.216], [2.213, 9.456, 0.34], [3.789, 4.875, 4.904], [8.312, 7.45, 8.81], [7.892, 0.28, 4.806], [3.984, 3.894, 1.574], [4.258, 7.537, 3.462], [10.11, 4.124, 1.606]], "La": [[7.359, 4.103, 3.584], [10.425, 9.958, 8.06], [10.845, 9.925, 3.125], [5.721, 3.17, 7.829], [1.147, 1.526, 10.631], [2.14, 2.653, 7.009], [4.756, 7.304, 8.114]], "O": [[6.436, 1.61, 3.945], [6.258, 7.902, 6.103], [1.524, 7.533, 10.833], [9.653, 3.387, 10.406], [2.105, 4.074, 5.234], [0.82, 1.409, 4.067], [8.787, 5.553, 2.229], [8.003, 5.397, 5.434], [2.806, 8.948, 9.288], [10.829, 7.709, 1.753], [0.543, 10.226, 10.69], [2.967, 6.916, 5.025], [5.056, 2.108, 0.739], [0.427, 5.382, 2.657], [5.815, 8.086, 2.332], [8.928, 0.335, 2.935], [6.853, 9.72, 4.015], [2.516, 6.255, 8.622], [10.894, 3.048, 6.4], [8.9, 6.821, 10.602], [7.134, 5.976, 7.741], [9.158, 1.695, 5.418], [9.11, 7.948, 7.002], [9.522, 1.316, 8.428], [2.883, 5.056, 0.261], [4.376, 9.405, 4.474], [6.607, 10.966, 6.27], [1.304, 8.345, 7.125], [2.967, 0.426, 6.349], [1.814, 10.817, 1.958], [9.719, 3.505, 3.549], [4.967, 5.356, 6.534], [9.747, 5.444, 8.268], [4.454, 2.859, 5.895], [8.006, 2.824, 1.563], [5.905, 4.499, 1.089], [8.691, 7.73, 3.707], [1.13, 3.771, 9.202], [3.798, 3.733, 8.853], [5.616, 6.053, 4.167], [10.754, 7.907, 9.225], [1.509, 0.659, 8.47], [3.37, 0.071, 10.691], [7.02, 2.581, 9.862], [8.1, 3.374, 7.323], [3.4, 5.623, 2.715], [2.453, 2.602, 1.665], [8.756, 0.691, 0.034], [8.49, 9.465, 9.316], [9.536, 9.918, 5.24], [2.9, 8.107, 1.981], [6.417, 7.672, 9.578], [4.495, 9.397, 7.182], [4.706, 1.079, 8.702], [4.641, 3.518, 3.457], [8.06, 9.119, 1.291], [0.096, 5.462, 0.117], [1.666, 9.444, 4.601], [3.561, 0.912, 3.772], [6.175, 10.703, 10.955], [10.678, 2.115, 1.484], [10.901, 7.39, 4.645]], "Sr": [[5.341, 10.706, 2.304], [6.847, 6.664, 0.684]]}}, "run_times": ["melt and quench on the learned potential PET-MAD-S 1.6 (with VASP's single points, to correct its pressure), 6 runs (101 atoms): 3,720 to 7,248 s each on 4 vCPUs (AMD EPYC, Intel Xeon).", "r²SCAN+rVV10 relaxation in VASP, 6 runs (101 atoms): 330 to 2,054 s each on 16 vCPUs (AMD EPYC).", "r²SCAN response to a field in VASP, 4 runs (101 atoms): 1,421 to 3,615 s each on 16 vCPUs (AMD EPYC).", "r²SCAN+rVV10 force constants in VASP, 4 runs (101 atoms): 1,158 to 1,304 s each on 16 vCPUs (AMD EPYC).", "r²SCAN+rVV10 elastic constants in VASP, 6 runs (101 atoms): 922 to 1,408 s each on 16 vCPUs (AMD EPYC, Intel Xeon).", "HSE06 levels in VASP, 4 runs (101 atoms): 208 to 315 s each on 16 vCPUs (AMD EPYC).", "r²SCAN optical spectrum in VASP, 4 runs (101 atoms): 834 to 1,377 s each on 16 vCPUs (AMD EPYC)."]}